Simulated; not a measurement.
{"formula": "Ga2TeSe4", "space_group": "I4/m", "property": "point defect", "of": {"defect": "F on Se's site"}, "method": {"name": "HSE06 supercell at one k-point, with the atoms held where r²SCAN+rVV10 left them after a search in PBEsol, and corrected for its size", "program": "VASP 6.6.1, with our DFT code for the band gap and the permittivities, and pydefect 0.10.1 for the correction"}, "notes": ["Charges from +1 to −1 were calculated, in a supercell of 56 atoms whose images lie 12.4 Å apart. There, at one mean-value k-point, away from Γ, VASP relaxed eleven defect structures with PBEsol, and then, with r²SCAN+rVV10, the best at each charge that the defect held. A relaxation stops, often at its first step in the second functional, once it is predicted to gain under 4 meV more in the first or 8 meV in the second, and that gain is counted. One that runs out of steps may have up to 50 meV left. The size correction (after Kumagai and Oba) uses a static permittivity of 10 to 23 by axis.", "VASP then ran HSE06 on three of the defect's structures and on the perfect cell, with the atoms held. Those are the states that were stable in r²SCAN or might become so, and the hybrid hasn't tested any other charge. The valence-band top is the perfect cell's highest level, moved by r²SCAN's step from its k-point to the true top, and the gap of 2.2 eV is HSE06's by our DFT code. These values leave out spin–orbit coupling, which hardly changes the ground state's gap.", "Only the nearest neighbours are listed, so longer bonds may be left out.", "The remaining notes are on the crystal's structure and ground state.", "The gap in r²SCAN+rVV10 is typically 20 to 30% too narrow, by our tests."], "values": {"host_band_gap_eV": 2.2, "stable_charges": [1, -1], "transition_levels": [{"charges": "+1/-1", "above_valence_band_eV": 1.31, "below_conduction_band_eV": 0.89}]}, "structure": {"cell": {"a": 7.509, "c": 6.402}, "sites": [["Ga", "4d", 0, 0.5, 0.25], ["Te", "2a", 0, 0, 0], ["Se", "8h", 0.1769, 0.3329, 0]], "relaxed_in": "r²SCAN+rVV10", "starting_structure": "a calculated one, made by putting other elements into a structure from the Materials Project or the Crystallography Open Database and relaxing it with the learned potential PET-OMat"}, "ground_state": {"method": "r²SCAN+rVV10", "program": "our DFT code", "energy_above_hull_meV_per_atom": 0, "magnetic_order": "none"}, "notes_on_the_results": {"notes": ["As the Fermi level rises through the gap, the defect's charge goes from +1 to −1. (+1/−1) lies 1.31 eV above the valence-band top and 0.89 eV below the conduction-band bottom. It takes more than one electron at once (negative U), and there the charge 0 lies 0.25 eV higher.", "Counting from the valence-band top, the study from r²SCAN+rVV10's energies, in the same gap, has (+1/−1) at 1.18 eV.", "At a charge of +1, it has 2 Ga at 2.00 Å, where Se had 2 Ga at 2.43 Å and 1 Te at 2.83 Å (of which 1 Te is now 3.18 Å away), and lies 0.8 Å off the site. At a charge of −1, it has 2 Ga at 1.89 to 2.23 Å, where Se had 2 Ga at 2.43 Å and 1 Te at 2.83 Å (of which 1 Te is now 3.18 Å away), and lies 1.0 Å off the site, and one Te atom has moved 0.7 Å towards the defect's site."], "on_the_method": {"known_error": "Twenty donors' levels were 0.13 eV from measured ones on average, but the eight deeper than 0.1 eV were 0.3 off and the worst 1.2."}}, "run_times": {"this_property": ["Our DFT code, r²SCAN single point, 2 runs (7 atoms): 6 s (45 k-points) and 11 s (6×6×6 k-mesh) on 4 vCPUs (AMD EPYC).", "Our DFT code, r²SCAN single point with band energies, 3 runs (7 atoms, 45 k-points): from 6 s to 9 s (both of those: bands at 45 k-points) on 4 vCPUs (AMD EPYC), summing to 24 s.", "Our DFT code, HSE06 single point with band energies (7 atoms, 45 k-points, bands at 8 k-points): 3.1 min on 16 vCPUs (Intel Xeon).", "Our DFT code, r²SCAN single point with band energies (7 atoms, 108 k-points, bands at 4 k-points): 7 s on 4 vCPUs (Intel Xeon).", "Our DFT code, r²SCAN DFPT Γ-point phonons, permittivity and Born charges with their ground state (7 atoms, 96 k-points, further k-points of its own for the field's response): 39 s on 16 vCPUs (Intel Xeon).", "pydefect, finite-size charge corrections, 12 runs: 2 to 3 s each on 4 vCPUs (AMD EPYC), summing to 34 s.", "Its runs, timed or not, include those on the perfect crystal, and the semilocal search for the defect's structures."]}}